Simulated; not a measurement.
{"material": "amorphous SiO₂/largely crystalline HfO₂ with an oxide layer of 75% Mg and 25% Ba", "family": "dipole layers between amorphous silica and largely crystalline hafnia", "design": {"dopant": "Mg", "codopant": "Ba", "share": 25}, "added_cations_1e14_per_cm2": {"Ba": 1.81, "Mg": 5.44}, "method": "Learned potentials made this structure. NEP89 quenched the two films, and PET-MAD relaxed them, and then, with every mass set to 25 u, melted the middle of the stack at 5000 K, held it at 3200 K for 4.5 ps, cooled it to 1400 K in 9 ps and then to 100 K, and relaxed it. r²SCAN at 500 eV (PAW, Γ point, dipole correction) then relaxed it for up to 12 steps, towards 0.12 eV/Å. Atoms tagged 0 stayed where the potentials put them, and those tagged 2 moved as one body. The undoped stacks' and crystalline oxides' values were calculated beforehand in the DFT code, with the same PAW files. A threshold shift is the vacuum step of a blank, which is the same stack with a layer of HfO₂, less this stack's.", "check_against_measurements": "This method missed its check: for six elements, differences between mean shifts were 0.32 V off, where 0.25 was allowed and predicting no change gives 0.44. That supports a large change's direction, and not its size. The other quantities are unchecked. No measured shift was compared for Ba.", "limits": "There is no silicon channel, gate metal or fixed charge, and the layer was put at the interface by hand. The potentials have no explicit long-range electrostatics. PET-MAD's energies favour large dipoles more than r²SCAN's do, so it probably exaggerates differences between layers. The slab's free faces can set its gap. The melt's height is fixed by an assumed volume for each oxide, which the added thickness mostly repeats.", "note": "This is one small glass. Its step scatters from glass to glass by 0.6 to 1.2 V, depending on the layer, so only the mean of many is a prediction. A state's shares are as the DFT code divides it among the atoms, and another division would give other shares.", "zero_of_the_shifts": "The blank only adds HfO₂ to HfO₂, which should shift nothing, yet its vacuum step lies 0.26 ± 0.05 V from that of the stack with no layer, for an unknown cause. So the zero of these shifts is unsure by about that much, and those from the blank were mostly more negative than the measured ones.", "threshold_shift_of_all_cells_V": {"mean": -0.705, "standard_error": 0.079, "cells": 128, "mean_from_the_stack_with_no_layer": -0.441}, "r2SCAN": {"vacuum_step_hafnia_less_silica_eV": -0.367, "slab_gap_eV": 3.368, "highest_filled_state_shares": {"O": 0.94, "Si": 0.0, "Hf": 0.05, "Mg": 0.01, "Ba": 0.0}, "lowest_empty_state_shares": {"O": 0.53, "Si": 0.05, "Hf": 0.38, "Mg": 0.02, "Ba": 0.03}, "threshold_shift_V": -1.31, "largest_force_left_eV_per_angstrom": 0.096, "dopants": {"Ba": {"effective_coordination_number": 5.04, "oxygen_bond_angstrom": 2.706, "share_of_its_oxygens_on_Si": 0.73, "share_of_its_oxygens_on_Hf": 0.36}, "Mg": {"effective_coordination_number": 4.08, "oxygen_bond_angstrom": 2.011, "share_of_its_oxygens_on_Si": 0.48, "share_of_its_oxygens_on_Hf": 0.57}}, "Si_O_Si_bridges": 43, "oxygens_on_one_Si": 10, "O_O_bonds": 0}, "structure_from_the_learned_potentials": {"cell_angstrom": [10.5, 10.5, 29.0], "elements": "O O O O Si O O Si Si Si O O Si O O O O Si Si O O O O O Si Si O Si O O O O O Si Si Si O Si Si Si Si O O O O O O Si O O O O O O O O O O Si Si Si O O Si O O Si O O O Si O O O Hf O O Hf O O O Hf O O Hf O Hf Hf O O O O Hf Hf Hf O O O Hf Hf O O O O O O O Hf Hf Hf Hf O O Hf Hf O O O O Hf O O Hf Hf O Hf O Hf O O O Hf O O O O O O Hf O O O O O O Mg Mg O Mg Mg O O Mg O Ba Mg O Ba O O", "tags": "0100101111100111011011101001101010000000011100100110101000010000011011102121121212222122211211122112222222111111122211111211211212121212222212111111111111111111", "positions_angstrom": [[6.782, 2.084, 7.713], [9.08, 8.297, 11.008], [2.41, 1.189, 8.51], [6.141, 0.869, 5.473], [1.357, 6.482, 12.149], [6.708, 7.78, 6.742], [5.161, 7.22, 12.448], [10.49, 2.217, 11.125], [10.014, 4.996, 9.99], [5.436, 8.13, 11.104], [2.817, 5.866, 12.533], [4.824, 8.987, 5.594], [7.979, 6.825, 7.16], [5.44, 1.389, 12.64], [1.911, 9.486, 9.67], [0.59, 5.47, 11.137], [10.348, 5.186, 8.395], [2.902, 1.956, 9.86], [8.251, 7.372, 10.054], [9.706, 1.882, 8.116], [1.561, 2.168, 10.774], [5.78, 9.636, 11.533], [8.631, 5.78, 10.38], [5.014, 4.557, 7.91], [5.313, 0.692, 11.254], [10.426, 5.354, 6.78], [1.465, 5.712, 6.328], [9.443, 2.871, 13.996], [3.016, 9.606, 12.311], [2.702, 5.34, 8.606], [9.764, 3.442, 10.363], [10.083, 3.88, 6.223], [9.783, 1.797, 15.182], [9.359, 0.531, 8.95], [7.016, 2.098, 6.1], [4.957, 0.007, 6.201], [5.346, 5.989, 5.652], [6.513, 0.741, 8.57], [1.21, 9.049, 8.234], [5.143, 7.518, 6.261], [9.977, 2.309, 6.569], [6.645, 7.48, 10.271], [8.61, 8.052, 14.271], [10.096, 4.336, 14.135], [9.336, 6.486, 6.284], [7.905, 10.429, 8.589], [3.854, 0.852, 10.549], [2.366, 6.455, 7.479], [0.948, 1.643, 6.234], [4.05, 8.171, 10.253], [6.291, 1.226, 10.072], [7.331, 5.355, 7.349], [0.45, 6.965, 13.483], [8.602, 1.874, 5.76], [3.703, 3.346, 9.714], [1.222, 7.476, 8.024], [6.362, 3.542, 5.7], [3.753, 7.246, 7.125], [2.174, 0.802, 6.914], [2.755, 8.882, 10.944], [5.979, 4.816, 6.63], [10.334, 9.829, 8.509], [5.356, 10.391, 7.799], [4.13, 4.898, 9.227], [1.809, 9.721, 6.886], [1.512, 7.823, 11.28], [4.44, 5.73, 12.215], [3.577, 0.885, 6.094], [9.784, 0.809, 10.516], [4.644, 5.58, 10.565], [10.189, 8.419, 14.073], [8.545, 7.534, 8.479], [7.627, 5.478, 21.7], [10.449, 9.015, 15.607], [2.375, 6.597, 21.997], [4.357, 4.262, 17.493], [10.208, 2.15, 12.684], [9.377, 1.345, 21.998], [4.126, 1.647, 17.804], [7.625, 8.004, 21.508], [4.228, 9.633, 17.683], [4.125, 4.013, 23.097], [4.117, 2.756, 21.514], [5.875, 7.969, 23.46], [2.375, 1.348, 21.998], [2.468, 6.889, 19.917], [5.877, 6.595, 21.992], [4.124, 9.262, 23.095], [2.378, 5.163, 23.527], [7.87, 3.133, 13.723], [0.154, 9.682, 13.201], [0.622, 8.003, 21.511], [7.62, 8.064, 19.407], [3.344, 2.598, 16.154], [5.817, 5.462, 18.321], [5.878, 5.161, 23.52], [0.623, 2.754, 21.516], [2.162, 6.664, 15.908], [3.986, 2.941, 19.377], [5.876, 1.346, 21.997], [9.376, 2.718, 23.468], [2.373, 7.97, 23.466], [5.875, 10.41, 23.523], [2.376, 10.412, 23.524], [4.125, 0.231, 21.705], [7.625, 2.753, 21.513], [5.874, 1.5, 19.791], [5.919, 0.234, 17.984], [7.486, 2.753, 19.377], [0.722, 2.562, 19.315], [4.003, 8.285, 19.229], [9.418, 6.305, 16.169], [7.549, 1.576, 17.76], [0.625, 9.259, 23.095], [7.626, 9.258, 23.093], [9.376, 10.408, 23.525], [2.412, 0.842, 15.686], [4.25, 6.811, 17.916], [2.083, 9.165, 18.952], [0.703, 7.836, 19.374], [9.248, 6.648, 19.865], [7.626, 0.229, 21.706], [2.575, 5.596, 17.409], [9.294, 5.539, 17.978], [9.375, 7.967, 23.463], [8.619, 8.295, 16.41], [0.721, 6.247, 18.178], [7.627, 4.012, 23.093], [2.017, 4.094, 16.076], [9.374, 5.161, 23.522], [9.995, 3.677, 18.052], [0.626, 4.01, 23.1], [5.691, 4.06, 19.736], [5.874, 2.721, 23.465], [4.848, 2.329, 15.069], [0.626, 0.227, 21.705], [0.628, 5.476, 21.706], [2.374, 2.72, 23.47], [9.378, 6.595, 21.993], [4.117, 8.006, 21.511], [9.364, 8.683, 18.35], [4.125, 5.48, 21.706], [9.302, 1.867, 19.921], [6.068, 9.336, 19.422], [7.084, 9.55, 16.719], [9.452, 1.899, 17.093], [0.731, 5.512, 15.177], [0.695, 1.258, 17.852], [2.442, 0.243, 17.831], [5.94, 2.921, 13.63], [2.262, 3.939, 19.022], [5.305, 4.683, 13.011], [0.028, 9.458, 11.282], [2.462, 1.518, 19.913], [4.394, 10.08, 14.368], [0.634, 0.37, 14.922], [5.961, 6.796, 19.882], [8.008, 5.705, 13.212], [7.431, 6.931, 17.727], [7.565, 4.402, 18.131]]}, "structure_after_r2SCAN": {"cell_angstrom": [10.5, 10.5, 29.0], "elements": "O O O O Si O O Si Si Si O O Si O O O O Si Si O O O O O Si Si O Si O O O O O Si Si Si O Si Si Si Si O O O O O O Si O O O O O O O O O O Si Si Si O O Si O O Si O O O Si O O O Hf O O Hf O O O Hf O O Hf O Hf Hf O O O O Hf Hf Hf O O O Hf Hf O O O O O O O Hf Hf Hf Hf O O Hf Hf O O O O Hf O O Hf Hf O Hf O Hf O O O Hf O O O O O O Hf O O O O O O Mg Mg O Mg Mg O O Mg O Ba Mg O Ba O O", "tags": "0100101111100111011011101001101010000000011100100110101000010000011011102121121212222122211211122112222222111111122211111211211212121212222212111111111111111111", "positions_angstrom": [[6.782, 2.084, 7.713], [9.094, 8.326, 10.973], [2.41, 1.189, 8.51], [6.141, 0.869, 5.473], [1.375, 6.434, 12.134], [6.708, 7.78, 6.742], [5.155, 7.204, 12.426], [10.489, 2.197, 11.112], [10.028, 4.98, 9.988], [5.438, 8.092, 11.071], [2.837, 5.825, 12.52], [4.824, 8.987, 5.594], [7.979, 6.825, 7.16], [5.449, 1.327, 12.618], [1.924, 9.466, 9.656], [0.645, 5.424, 11.094], [10.348, 5.186, 8.395], [2.9, 1.957, 9.859], [8.268, 7.367, 10.057], [9.706, 1.882, 8.116], [1.56, 2.172, 10.769], [5.786, 9.606, 11.446], [8.665, 5.785, 10.389], [5.014, 4.557, 7.91], [5.309, 0.663, 11.224], [10.426, 5.354, 6.78], [1.465, 5.712, 6.328], [9.4, 2.71, 13.956], [3.046, 9.583, 12.249], [2.702, 5.34, 8.606], [9.753, 3.431, 10.372], [10.083, 3.88, 6.223], [9.708, 1.618, 15.123], [9.359, 0.531, 8.95], [7.016, 2.098, 6.1], [4.957, 0.007, 6.201], [5.346, 5.989, 5.652], [6.513, 0.741, 8.57], [1.21, 9.049, 8.234], [5.143, 7.518, 6.261], [9.977, 2.309, 6.569], [6.659, 7.435, 10.263], [8.586, 7.904, 14.217], [10.074, 4.168, 14.045], [9.336, 6.486, 6.284], [7.905, 10.429, 8.589], [3.856, 0.855, 10.526], [2.366, 6.455, 7.479], [0.948, 1.643, 6.234], [4.053, 8.113, 10.21], [6.288, 1.24, 10.063], [7.331, 5.355, 7.349], [0.443, 6.855, 13.455], [8.602, 1.874, 5.76], [3.688, 3.349, 9.704], [1.222, 7.476, 8.024], [6.362, 3.542, 5.7], [3.753, 7.246, 7.125], [2.174, 0.802, 6.914], [2.764, 8.831, 10.909], [5.979, 4.816, 6.63], [10.334, 9.829, 8.509], [5.356, 10.391, 7.799], [4.13, 4.898, 9.227], [1.809, 9.721, 6.886], [1.525, 7.787, 11.278], [4.458, 5.704, 12.214], [3.577, 0.885, 6.094], [9.796, 0.795, 10.499], [4.671, 5.549, 10.566], [10.171, 8.276, 14.079], [8.545, 7.534, 8.479], [7.504, 5.046, 21.588], [10.394, 8.788, 15.638], [2.252, 6.165, 21.884], [4.216, 3.917, 17.442], [10.18, 2.023, 12.651], [9.254, 0.913, 21.885], [4.081, 1.304, 17.699], [7.502, 7.572, 21.395], [4.101, 9.282, 17.608], [4.002, 3.581, 22.984], [3.994, 2.324, 21.401], [5.753, 7.537, 23.347], [2.252, 0.916, 21.886], [2.356, 6.47, 19.759], [5.754, 6.163, 21.879], [4.002, 8.83, 22.982], [2.255, 4.731, 23.414], [7.826, 2.989, 13.709], [0.159, 9.563, 13.259], [0.499, 7.571, 21.398], [7.486, 7.673, 19.322], [3.252, 2.374, 16.117], [5.714, 5.08, 18.235], [5.756, 4.729, 23.408], [0.5, 2.322, 21.403], [2.047, 6.416, 15.949], [3.869, 2.55, 19.295], [5.754, 0.914, 21.884], [9.253, 2.286, 23.356], [2.25, 7.538, 23.354], [5.752, 9.978, 23.411], [2.254, 9.98, 23.412], [4.002, -0.201, 21.592], [7.502, 2.321, 21.4], [5.771, 1.095, 19.706], [5.784, -0.14, 17.936], [7.367, 2.369, 19.277], [0.593, 2.142, 19.197], [3.879, 7.909, 19.139], [9.299, 6.002, 16.062], [7.398, 1.227, 17.652], [0.502, 8.827, 22.983], [7.503, 8.826, 22.981], [9.254, 9.976, 23.412], [2.393, 0.592, 15.621], [4.186, 6.468, 17.826], [1.957, 8.778, 18.856], [0.569, 7.462, 19.273], [9.102, 6.238, 19.752], [7.503, -0.203, 21.594], [2.46, 5.303, 17.412], [9.15, 5.173, 17.864], [9.252, 7.535, 23.35], [8.534, 7.989, 16.358], [0.555, 5.857, 18.1], [7.504, 3.58, 22.98], [1.894, 3.839, 16.027], [9.252, 4.729, 23.41], [9.857, 3.308, 17.999], [0.503, 3.578, 22.987], [5.587, 3.66, 19.64], [5.752, 2.289, 23.352], [4.728, 2.212, 14.981], [0.503, -0.205, 21.593], [0.505, 5.044, 21.594], [2.252, 2.288, 23.357], [9.255, 6.163, 21.881], [3.994, 7.574, 21.398], [9.259, 8.317, 18.297], [4.002, 5.048, 21.593], [9.176, 1.428, 19.795], [5.932, 8.934, 19.343], [6.972, 9.195, 16.664], [9.289, 1.581, 17.012], [0.665, 5.29, 15.162], [0.563, 0.881, 17.689], [2.345, -0.116, 17.733], [5.889, 2.859, 13.62], [2.135, 3.524, 18.928], [5.316, 4.657, 13.018], [0.036, 9.462, 11.341], [2.346, 1.096, 19.776], [4.415, 10.011, 14.324], [0.584, 0.189, 14.996], [5.871, 6.385, 19.788], [8.028, 5.557, 13.211], [7.32, 6.566, 17.615], [7.437, 4.015, 18.011]]}, "run_times": ["melt and quench of 2 cells with the learned potential PET-MAD, 64 runs (160 atoms): 1,922 to 4,741 s each on 4 vCPUs (AMD EPYC, Intel Xeon).", "r²SCAN relaxation, 128 runs (160 atoms): 96 to 1,049 s each on 16 vCPUs (AMD EPYC, Intel Xeon).", "HSE06 single point, 4 runs (160 atoms): 416 to 700 s each on 16 vCPUs (AMD EPYC, Intel Xeon)."]}